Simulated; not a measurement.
{"what": "the Al 2p XPS line, atom by atom", "series": ["the Al 2p line in this stack, by the atom's bonds and depth, with typical atoms of the commonest and the most unlike bondings"], "stack": "amorphous Al₂O₃ on monolayer MoS₂", "model": "The clean cell has 210 atoms and is 12.7 × 11.0 Å in the plane. It repeats 6 Å of monolayer MoS₂ and 13 Å of amorphous Al₂O₃, with no vacuum. The periodic stack alternates unstrained monolayer MoS₂ with amorphous Al₂O₃, whose outermost O atoms are 11 Å apart, across van der Waals gaps. The oxide's faces have 2.9 hydroxyl groups per nm². The oxide was melted and quenched alone, between flat walls, on the learned potential NEP89, and then annealed on the learned potential PET-MAD, while a restraint kept the film from polarising along the normal. This one was chosen from 8 that r²SCAN+rVV10 relaxed, by their energies, gaps, built-in fields and odd coordinations. r²SCAN+rVV10 aged it by keeping whichever of 168 local disturbances lowered it, and relaxed its atoms and its period. It is one model of many possible local structures. The disorder of so small a cell leaves a built-in field of about 0.4 V/nm in the film, in HSE06, which shifts its levels with depth.", "method": "XPS binding energies by ΔSCF in VASP 6.6.1, with plane waves to 420 eV and PAW potentials, in the screened hybrid HSE06, the meta-GGA r²SCAN and the GGA PBEsol, each self-consistent. A binding energy is the total energy with one core electron taken from one atom, less the ground state's, with the atoms held. The valence electrons relax about the hole. The hole is spherical and has no spin, and the other core electrons are frozen, so there are no multiplets, spin–orbit splittings, satellites or widths. The structures were relaxed beforehand in our DFT code's HSE06 with D3(BJ). The runs have the one k-point (¼, ¼, ¼). The electron leaves the cell, and the hole's periodic images are removed by this study's own solution of Komsa and Pasquarello's model, with the layers' calculated optical permittivities. That leaves a lone hole at its nearest interface, with the thick layer on each side going on for ever, and with any layer of under 8.5 Å between them as it is. No layer has free carriers. That model has 0.9 Å of vacuum on each side of the monolayer, which best fitted the calculated potential about holes in such stacks. The PAW files are Al_GW, H, Mo_sv, O and S_GW. VASP's warning from BRMIX comes once, as a charged cell's run starts from neutral atoms' densities, and is harmless there. Where mixing didn't settle, a run went on by direct minimisation, and any error from FEXCP is that first try's.", "known_errors": "Against measurements, this study's HSE06 values (r²SCAN's at metals) were off on average by 0.32 eV (28.4%) in 55 shifts of atoms at interfaces or defects (with the right sign in 50 of the 51 of 0.3 eV or more), 0.33 eV (12.1%) in 16 shifts between layers (with the right sign in 16 of the 16 of 0.3 eV or more) and 0.42 eV (42% of a typical shift of 1 eV) in 38 lines counted from another element's or from a metal's Fermi level. Our marks are 25% with nine right signs in ten for each of the first two groups, and 0.5 eV for the third. By those, the first misses. Without GeO₂'s values, whose miss led us to change Ge's PAW file, the first group was 0.29 eV (26.6%) off, and the first misses. 49 more measured values have no calculated one. A measured peak's assignment to a bonding is itself often inferred, and some were measured on another shell, as Ga's and Ge's 3d. As a test of the frozen core, HSE06's shifts between gas molecules were set against all-electron ΔSCF in PySCF: Al 2p was, on average over 2 shifts, 0.15 eV (12%) off. In r²SCAN, a cell of twice the area moved six shifts in three clean stacks by up to 0.04 eV (4% of a shift of 1 eV), and a 4 × 4 mesh of k-points by up to 0.01. A shift between two layers includes this model's interface dipole. Its error can only be judged from the band offsets, which have the functional's own error too. In our DFT code's HSE06 its barrier for holes from MoS₂ into amorphous Al₂O₃, as a mean over its interfaces, is 2.48 eV (75%) under one laboratory's measurement, which was probably on sapphire.", "conventions": "A shift is positive where the binding energy is higher, and counts from a layer's mean line in the clean stack: Al 2p from that of the amorphous Al₂O₃. A mean line is that of the layer's regular inner atoms, with their mean initial state and the mean screening of up to three of them. A shift's initial-state part is that of the core's Kohn–Sham level in the ground state, and its final-state part is the rest, which comes from how the hole is screened. Each binding energy is calculated as a difference from the same line in a gas, and put on an absolute scale by the measured Al 2p at 79.33 eV in Al(C₅H₇O₂)₃ (as given in Schaaf, Lawrence Berkeley Laboratory preprint LBL-4176, 1975, on an old scale that is probably about 0.2 eV low). A shift uses no measured value. The valence edge of monolayer MoS₂ is the lone sheet's, at the layer's middle in the clean stack, in each functional's own bands, and a crystal's includes spin–orbit coupling. Its distance from this cell's last filled level is our DFT code's, with r²SCAN's for PBEsol. A measurement from the Fermi level is higher by that level's height over the edge. An IAO charge is an atom's charge in our DFT code's intrinsic atomic orbitals, in HSE06, without the hole. Atoms keep their numbers in the clean stack. A depth counts from the plane that divides two layers, which an interface's own atoms can lie on either side of. Interface 1 is monolayer MoS₂ under amorphous Al₂O₃. Interface 2 is monolayer MoS₂ over amorphous Al₂O₃.", "mean_lines": [{"line": "Al 2p", "layer": "amorphous Al₂O₃", "inner_atoms": 42, "of_which_a_hole_counts_in_the_mean": 3, "shift_eV": "the zero", "Al 2p binding energy from the valence edge of monolayer MoS₂, eV": {"HSE06": 72.83, "r²SCAN": 73.14, "PBEsol": 73.28}, "standard_deviation_of_their_initial_state_shifts_in_PBEsol_eV": 0.37, "slope_of_the_layer's_initial_state_shifts_along_z_in_PBEsol_eV_per_nm": 0.35, "part of the line that is screening by the other layers, in the continuum model, eV": -0.05}], "atoms_with_a_hole": [{"atom": "Al82", "place": "2.0 Å into the amorphous Al₂O₃ from interface 1", "bonds_angstrom": {"O136": 1.704, "O134": 1.777, "O154": 1.784, "O124": 1.813}, "iao_charge": 1.33, "Al 2p shift, eV": {"HSE06": -0.83, "r²SCAN": -0.82, "PBEsol": -0.75}, "parts_of_PBEsol's_shift_eV": {"initial_state": -0.69, "final_state": -0.06}}, {"atom": "Al103", "place": "4.8 Å into the amorphous Al₂O₃ from interface 1", "bonds_angstrom": {"O183": 1.775, "O190": 1.832, "O111": 1.838, "O159": 1.906, "O116": 2.008}, "iao_charge": 1.34, "Al 2p shift, eV": {"HSE06": 0.24, "r²SCAN": 0.24, "PBEsol": 0.23}, "parts_of_PBEsol's_shift_eV": {"initial_state": 0.27, "final_state": -0.04}}, {"atom": "Al71", "place": "5.6 Å into the amorphous Al₂O₃ from interface 1", "bonds_angstrom": {"O173": 1.724, "O118": 1.753, "O185": 1.766, "O153": 1.795}, "iao_charge": 1.38, "Al 2p shift, eV": {"HSE06": -0.08, "r²SCAN": -0.09, "PBEsol": -0.06}, "parts_of_PBEsol's_shift_eV": {"initial_state": -0.13, "final_state": 0.07}}, {"atom": "Al104", "place": "5.9 Å into the amorphous Al₂O₃ from interface 2", "bonds_angstrom": {"O186": 1.827, "O155": 1.875, "O165": 1.877, "O113": 1.921, "O173": 1.963, "O153": 1.973}, "iao_charge": 1.26, "Al 2p shift, eV": {"HSE06": -0.38, "r²SCAN": -0.35, "PBEsol": -0.38}, "parts_of_PBEsol's_shift_eV": {"initial_state": -0.35, "final_state": -0.03}}, {"atom": "Al69", "place": "1.9 Å into the amorphous Al₂O₃ from interface 2", "bonds_angstrom": {"O132": 1.717, "O180": 1.736, "O192": 1.812, "O169": 1.814}, "iao_charge": 1.37, "Al 2p shift, eV": {"HSE06": 0.64, "r²SCAN": 0.61, "PBEsol": 0.62}, "parts_of_PBEsol's_shift_eV": {"initial_state": 0.61, "final_state": 0.01}}], "agreement_of_the_functionals_on_those_shifts": {"margin": 0.1, "all methods": {"on_each_atom's_sign": {"agree": 4, "disagree": 0, "too_close_to_tell": 1}, "on_each_pair's_order": {"agree": 10, "disagree": 0}}, "r²SCAN against HSE06": {"on_each_atom's_sign": {"agree": 4, "disagree": 0, "too_close_to_tell": 1}, "on_each_pair's_order": {"agree": 10, "disagree": 0}, "mean_difference": 0.0, "mean_absolute_difference_as_percent_of_the_mean_size": 3.7, "mean_absolute_difference_in_changes_between_atoms_as_percent_of_their_mean_size": 3.9}, "PBEsol against HSE06": {"on_each_atom's_sign": {"agree": 4, "disagree": 0, "too_close_to_tell": 1}, "on_each_pair's_order": {"agree": 10, "disagree": 0}, "mean_difference": 0.014, "mean_absolute_difference_as_percent_of_the_mean_size": 6.0, "mean_absolute_difference_in_changes_between_atoms_as_percent_of_their_mean_size": 6.5}}, "PBEsol's initial-state shifts of all the Al atoms, with no hole": [{"layer": "amorphous Al₂O₃", "bonded_to": "four O", "atoms": 27, "mean_eV": -0.08, "range_eV": [-0.71, 0.83]}, {"layer": "amorphous Al₂O₃", "bonded_to": "five O", "atoms": 24, "mean_eV": 0.03, "range_eV": [-0.58, 0.75]}, {"layer": "amorphous Al₂O₃", "bonded_to": "six O", "atoms": 9, "mean_eV": 0.0, "range_eV": [-0.52, 0.44]}], "median minutes for one hole on 32 CPUs, with each functional starting from the last one's orbitals": {"PBEsol": 2.5, "r²SCAN": 3.5, "HSE06": 16.0}, "run_times": ["single points of the ground state in VASP, in PBEsol, then r²SCAN, then HSE06 (210 atoms): 1,316 s on 32 vCPUs (AMD EPYC).", "single points with a core hole in VASP, in PBEsol, then r²SCAN, then HSE06, 5 runs (210 atoms): 834 to 2,046 s each on 32 vCPUs (AMD EPYC, Intel Xeon)."]}